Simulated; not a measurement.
{"formula": "K2PbI2F2", "space_group": "I4/mmm", "property": "effective masses", "method": {"name": "r²SCAN+rVV10 without spin–orbit coupling or phonons, as the bare bands' conductivity masses, averaged over each edge's carriers at 300 K", "program": "The DFT code and BoltzTraP2 26.3.1", "known_error": "Without spin–orbit coupling, masses in compounds of Tl, Pb, Bi, Po or At can be far off, and in our tests on two lead chalcogenides were about four times the measured ones or more."}, "notes": ["A carrier's mass is the harmonic mean over directions.", "The distance to the next band is the least at one k-point, among the states within 0.1 eV of the edge.", "Spin–orbit coupling on its heavy atoms can change the masses markedly.", "Values are capped at 50 mₑ. A heavier mass is only rough, and the interpolation's noise can make it far too light.", "Coordinates of k are in the reciprocal axes of the conventional cell.", "The remaining notes are on the crystal's structure and ground state.", "Without spin–orbit coupling, the gap in r²SCAN+rVV10 of a halide of Tl or Pb is typically about 10% too narrow.", "With spin–orbit coupling a gap in r²SCAN+rVV10 is usually too narrow, so it needn't be nearer the real one than the gap without."], "structure": {"cell": {"a": 4.821, "c": 18.037}, "sites": [["K", "4e", 0, 0, 0.3826], ["Pb", "2a", 0, 0, 0], ["I", "4e", 0, 0, 0.1768], ["F", "4c", 0, 0.5, 0]], "relaxed_in": "r²SCAN+rVV10", "starting_structure": "a calculated one from the Alexandria database"}, "values": {"electron_mass_mₑ": 0.76, "electron_masses_by_direction_mₑ": {"in the ab plane": 0.65, "along c": 1.1}, "electron_density_of_states_mass_mₑ": 1.1, "effective_density_of_conduction_states_at_300_K_per_cm3": 3.1e+19, "conduction_bottom_at": "zone-boundary point k = (0.5, 0.5, 0)", "distance_to_the_next_conduction_band_eV": 0.06, "hole_mass_mₑ": 1.3, "hole_masses_by_direction_mₑ": {"in the ab plane": 0.86, "along c": "over 50"}, "hole_density_of_states_mass_mₑ": 2.4, "effective_density_of_valence_states_at_300_K_per_cm3": 9.2e+19, "valence_top_at": "zone-boundary point k = (0.5, 0.5, 0.5)", "distance_to_the_next_valence_band_eV": 0.86}, "ground_state": {"method": "r²SCAN+rVV10", "program": "dft", "energy_above_hull_meV_per_atom": 99, "magnetic_order": "none"}, "notes_on_the_results": {"notes": ["The valence band comes within 0.02 eV of its top at the zone-boundary point k = (0.5, 0.5, 0) too.", "Holes, whose edge lies at the zone-boundary point k = (0.5, 0.5, 0.5): 0.86 mₑ in the ab plane and over 1200 along c, with a harmonic mean of 1.28. Their band comes within 0.02 eV of that edge at the zone-boundary point k = (0.5, 0.5, 0), where the gap counts as direct. Their density-of-states mass, with all bands and valleys, is 2.38 mₑ. At the edge's own wavevector, the next band lies 1.04 eV lower. Among the states within 0.1 eV of the edge, that vertical distance falls to about 0.86 eV."]}, "run_times": {"this_property": ["r²SCAN+rVV10 single point with band energies, 3 runs (7 atoms, 75 k-points): from 7 s (bands at 1 k-point) to 14 s (bands at 39 k-points) on 4 vCPUs (Intel Xeon), summing to 29 s.", "r²SCAN+rVV10 single point with band energies, 4 runs (7 atoms, 75 k-points): from 9 s (bands at 251 k-points) to 11 s (bands at 145 k-points) on 16 vCPUs (Intel Xeon), summing to 39 s.", "BoltzTraP2, band interpolation and Boltzmann transport (7 atoms, 3 bands, 445 irreducible k-points): 11 s on 4 vCPUs (AMD EPYC).", "Together these used 13 vCPU-minutes."]}}